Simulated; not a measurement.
{"formula": "AgGeTe3", "space_group": "Cc", "property": "relaxed structure and formation energy", "method": {"name": "r²SCAN+rVV10", "program": "dft"}, "notes": ["A learned potential took the relaxation's first steps, and DFT finished it. No distortion of lower symmetry was looked for, except any that an order of spins or orbitals brings, so the crystal may be unstable against one.", "The values with spin–orbit coupling rest on a further run, with no atom moved. All the others leave it out.", "The hull is built from a list of measured and predicted phases of these elements, in the same method. Most of those were relaxed by a learned potential and then loosely by DFT, which in a few left the potential's cell as it was.", "In our tests the cohesive energies of 22 transition metals missed by 0.4 eV per atom on average, and a compound carries its elements' errors in proportion.", "A label such as Ag1 counts that element's sites, in the structure's order.", "The formation energy is relative to fcc Ag, diamond Ge and trigonal Te.", "Our list of phases has no other structure of this formula, so none was compared.", "r²SCAN+rVV10 puts Cu's and Ag's filled d levels too high, so such a compound's gap is typically 0.6 to 1.1 eV too narrow, and can close.", "With spin–orbit coupling a gap in r²SCAN+rVV10 is usually too narrow, so it needn't be nearer the real one than the gap without."], "caution": "Some of these results are doubtful; see the notes after them.", "structure": {"cell": {"a": 7.287, "b": 12.81, "c": 13.409, "beta": 99.98}, "sites": [["Ag", "4a", 0, 0.0179, 0], ["Ag", "4a", 0.1588, 0.1795, 0.2516], ["Ge", "4a", 0.0095, 0.3044, 0.4962], ["Ge", "4a", 0.1515, 0.149, 0.7499], ["Te", "4a", 0.0166, 0.3315, 0.6897], ["Te", "4a", 0.1127, 0.4707, 0.4084], ["Te", "4a", 0.1495, 0.2051, 0.9386], ["Te", "4a", 0.2194, 0.1505, 0.4666], ["Te", "4a", 0.433, 0.4941, 0.6964], ["Te", "4a", 0.4947, 0.1234, 0.7135]], "relaxed_in": "r²SCAN+rVV10", "before_relaxation": {"source": "a guess, made by putting other elements into another crystal's structure, and relaxing or resizing it with learned potentials", "space_group": "Cc", "cell": {"a": 7.338, "b": 12.933, "c": 13.485, "beta": 99.65}, "sites": [["Ag", "4a", 0, 0.0169, 0], ["Ag", "4a", 0.1543, 0.1749, 0.2492], ["Ge", "4a", 0.0076, 0.3068, 0.4955], ["Ge", "4a", 0.1512, 0.1533, 0.7495], ["Te", "4a", 0.0156, 0.3352, 0.6886], ["Te", "4a", 0.1137, 0.4695, 0.4054], ["Te", "4a", 0.1491, 0.2037, 0.9387], ["Te", "4a", 0.2138, 0.1526, 0.4642], ["Te", "4a", 0.4326, 0.4996, 0.695], ["Te", "4a", 0.4911, 0.1268, 0.711]]}}, "values": {"formation_energy_eV_per_atom": -0.05, "energy_above_hull_meV_per_atom": 3, "cohesive_energy_eV_per_atom": 3.0, "band_gap_eV": 0.77, "gap_is_direct": false, "least_direct_gap_eV": 0.96, "density_g_per_cm3": 6.07, "volume_Å3_per_atom": 30.82, "magnetic_order": "none", "formation_energy_with_spin_orbit_eV_per_atom": -0.046, "band_gap_with_spin_orbit_eV": 0.59, "least_direct_gap_with_spin_orbit_eV": 0.81, "dimensions_of_bonding": 3, "is_polar": true, "nearest_neighbours_Å": {"Ge–Te": 2.57, "Ag–Te": 2.76}, "neighbours": {"Ag1": "4 Te at 2.76 to 2.88 Å [AgTe₄ tetrahedron, angles 95 to 121°]", "Ag2": "4 Te at 2.79 to 2.87 Å [AgTe₄ tetrahedron, angles 98 to 117°]", "Ge1 and Ge2": "4 Te at 2.57 to 2.65 Å [GeTe₄ tetrahedron, angles 89 to 121°]", "Te1 and Te3": "2 Ge at 2.61 to 2.63 Å and 1 Ag at 2.82 to 2.87 Å", "Te2 and Te6": "1 Ge at 2.61 to 2.65 Å, 1 Te at 2.87 Å and 1 Ag at 2.80 to 2.88 Å", "Te4 and Te5": "1 Ge at 2.57 Å and 2 Ag at 2.76 to 2.86 Å"}, "shortest_distances_of_other_pairs_Å": {"Ge–Ge": 3.88, "Ag–Ag": 3.96, "Ag–Ge": 3.97}, "lowest_mixture_of_other_formulas": [{"formula": "Ag8GeTe6", "space_group": "Pna2_1", "share_of_atoms": 0.375, "formation_energy_eV_per_atom": -0.076, "structure_is_by_analogy": true}, {"formula": "GeTe", "space_group": "R-3m", "share_of_atoms": 0.35, "formation_energy_eV_per_atom": -0.069, "structure_is_from": "Alexandria"}, {"formula": "Te", "share_of_atoms": 0.275}], "energy_above_that_mixture_meV_per_atom": 3}, "notes_on_the_results": {"notes": ["Through its 4 Te, each Ag shares corners with 2 Ag (Ag–Te–Ag 91 to 106°) and 5 Ge. Through its 4 Te, each Ge shares corners with 5 Ag and 2 Ge (Ge–Te–Ge 96 to 97°).", "The relaxed crystal is itself among the listed phases, one built by analogy with a form of CsSiTe₃.", "No moments survive from a start with parallel spins.", "The band gap is indirect, from Γ to a point near k = (0.32, 1, 0.05). The least direct gap lies at Γ. Here k is in the reciprocal axes of the conventional cell.", "Its band edges weren't searched for again with spin–orbit coupling, so its gap with that may be too wide."], "on_the_method": {"known_error": "On compounds with a large volume per atom in our tests, it missed measured formation enthalpies by 0.06 eV per atom and volumes by 1.7% on average. Its competing phases and elements may have used any of our builds. Put on one zero, their energies agreed within 0.13 meV per atom in nine of ten, but about one magnetic run in fifty ended in another state."}}, "run_times": {"relaxation_and_ground_state": ["The learned potential PET-MAD, first guess at the structure, which DFT may not use (20 atoms): 14 s on 4 vCPUs (AMD EPYC).", "r²SCAN+rVV10 single point, 3 runs (20 atoms): from 18 s (16 k-points, spin-polarised) to 31 s (96 k-points) on 16 vCPUs (AMD EPYC), summing to 71 s.", "r²SCAN+rVV10 single point (20 atoms, 24 k-points): 33 s on 4 vCPUs (AMD EPYC).", "r²SCAN+rVV10 relaxation (20 atoms, 32 k-points, 6 steps): 19 s on 16 vCPUs (AMD EPYC).", "r²SCAN+rVV10 single point with band energies, 3 runs (20 atoms, 40 k-points): from 26 s (bands at 17 k-points) to 67 s (bands at 109 k-points) on 16 vCPUs (AMD EPYC), summing to 2.2 min.", "r²SCAN+rVV10+SOC single point with band energies (20 atoms, 24 k-points, bands at 11 k-points): 64 s on 16 vCPUs (AMD EPYC).", "Together these used 79 vCPU-minutes."]}}